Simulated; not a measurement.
{"material": "amorphous SiO₂/largely crystalline HfO₂ with an oxide layer of 50% Lu and 50% Sc", "family": "dipole layers between amorphous silica and largely crystalline hafnia", "design": {"dopant": "Sc", "codopant": "Lu", "share": 50}, "added_cations_1e14_per_cm2": {"Lu": 3.63, "Sc": 3.63}, "method": "Learned potentials made this structure. NEP89 quenched the two films, and PET-MAD relaxed them, and then, with every mass set to 25 u, melted the middle of the stack at 5000 K, held it at 3200 K for 4.5 ps, cooled it to 1400 K in 9 ps and then to 100 K, and relaxed it. r²SCAN at 500 eV (PAW, Γ point, dipole correction) then relaxed it for up to 12 steps, towards 0.12 eV/Å. Atoms tagged 0 stayed where the potentials put them, and those tagged 2 moved as one body. The undoped stacks' and crystalline oxides' values were calculated beforehand in the DFT code, with the same PAW files. A threshold shift is the vacuum step of a blank, which is the same stack with a layer of HfO₂, less this stack's.", "check_against_measurements": "This method missed its check: for six elements, differences between mean shifts were 0.32 V off, where 0.25 was allowed and predicting no change gives 0.44. That supports a large change's direction, and not its size. The other quantities are unchecked. No measured shift was compared for Lu. Measured with Sc alone, in other stacks: −0.05 V for a whole film of its oxide, with fixed charge taken out (Adachi et al., ECS Transactions 11(4), 157, 2007).", "limits": "There is no silicon channel, gate metal or fixed charge, and the layer was put at the interface by hand. The potentials have no explicit long-range electrostatics. PET-MAD's energies favour large dipoles more than r²SCAN's do, so it probably exaggerates differences between layers. The slab's free faces can set its gap. The melt's height is fixed by an assumed volume for each oxide, which the added thickness mostly repeats.", "note": "This is one small glass. Its step scatters from glass to glass by 0.6 to 1.2 V, depending on the layer, so only the mean of many is a prediction. A state's shares are as the DFT code divides it among the atoms, and another division would give other shares.", "zero_of_the_shifts": "The blank only adds HfO₂ to HfO₂, which should shift nothing, yet its vacuum step lies 0.26 ± 0.05 V from that of the stack with no layer, for an unknown cause. So the zero of these shifts is unsure by about that much, and those from the blank were mostly more negative than the measured ones. This layer's mean shift is negative from the blank and positive from the stack with no layer, so the calculation doesn't show which way it moves a threshold.", "threshold_shift_of_all_cells_V": {"mean": -0.151, "standard_error": 0.079, "cells": 128, "mean_from_the_stack_with_no_layer": 0.113}, "r2SCAN": {"vacuum_step_hafnia_less_silica_eV": -0.098, "slab_gap_eV": 3.357, "highest_filled_state_shares": {"O": 0.96, "Si": 0.0, "Hf": 0.04, "Sc": 0.0, "Lu": 0.0}, "lowest_empty_state_shares": {"O": 0.27, "Si": 0.03, "Hf": 0.0, "Sc": 0.66, "Lu": 0.03}, "threshold_shift_V": -1.727, "largest_force_left_eV_per_angstrom": 0.095, "dopants": {"Lu": {"effective_coordination_number": 5.1, "oxygen_bond_angstrom": 2.22, "share_of_its_oxygens_on_Si": 0.39, "share_of_its_oxygens_on_Hf": 0.5}, "Sc": {"effective_coordination_number": 4.66, "oxygen_bond_angstrom": 2.082, "share_of_its_oxygens_on_Si": 0.62, "share_of_its_oxygens_on_Hf": 0.38}}, "Si_O_Si_bridges": 40, "oxygens_on_one_Si": 16, "O_O_bonds": 0}, "structure_from_the_learned_potentials": {"cell_angstrom": [10.5, 10.5, 29.0], "elements": "O Si O O O O O O Si Si O O O Si O O O Si O O Si O O O Si Si O Si Si Si Si O O O O O O Si Si O Si O Si O O O O O Si Si O O O Si O O O Si O O Si O Si O O Si Si O O O O O Hf O O O Hf O O O O O O O O O Hf O Hf O O O O O O O Hf O O O O O Hf O Hf O O O Hf O Hf Hf Hf O O O Hf O Hf Hf O O O Hf Hf O Hf O Hf O O Hf O O O Hf O Hf Hf Hf O Hf O O O O Sc O Lu O O Sc Lu O O O O O Sc Sc Lu O Lu O", "tags": "11000011000111110101000110110001100010001001010111000100100101010110100021211122221122221212212211122111121222221212111121122122212211111212211111111111111111111111", "positions_angstrom": [[1.27, 4.714, 12.0], [0.647, 1.306, 9.314], [7.84, 9.416, 5.746], [8.157, 5.403, 7.535], [1.144, 0.239, 5.993], [3.814, 4.537, 5.733], [6.86, 9.007, 10.408], [6.589, 0.916, 9.826], [5.002, 1.686, 6.268], [2.759, 5.348, 6.696], [5.724, 2.92, 5.522], [5.213, 3.038, 10.294], [4.366, 9.831, 10.027], [6.807, 8.768, 12.005], [7.558, 5.551, 12.043], [5.878, 7.356, 12.079], [7.448, 3.324, 9.044], [9.823, 8.273, 11.859], [1.737, 1.59, 8.115], [5.94, 9.588, 13.046], [8.158, 5.497, 5.908], [0.932, 2.723, 5.795], [3.029, 6.828, 6.114], [9.259, 4.98, 9.892], [7.814, 7.495, 17.026], [9.995, 9.21, 8.798], [9.929, 8.619, 10.287], [2.183, 3.566, 12.732], [6.322, 9.556, 6.312], [4.019, 7.942, 6.73], [8.679, 4.283, 8.586], [5.57, 5.806, 9.962], [8.361, 8.565, 12.466], [1.177, 5.092, 6.595], [6.14, 9.698, 7.93], [0.122, 8.522, 5.75], [0.858, 0.074, 14.617], [4.744, 5.787, 8.592], [5.435, 4.437, 5.977], [9.903, 0.354, 8.848], [6.067, 5.85, 11.484], [5.652, 0.36, 5.652], [0.051, 3.935, 6.373], [3.542, 2.873, 12.209], [9.838, 3.474, 7.767], [5.173, 4.782, 12.316], [8.956, 8.503, 7.786], [1.237, 0.492, 10.727], [0.242, 1.555, 11.744], [6.18, 2.335, 9.194], [4.578, 7.365, 8.167], [5.369, 8.294, 5.898], [9.338, 4.465, 5.419], [1.654, 9.501, 13.8], [8.583, 6.984, 5.508], [2.973, 9.179, 6.64], [9.349, 1.214, 12.404], [1.333, 9.26, 6.597], [5.412, 1.902, 7.814], [0.084, 2.474, 10.335], [9.041, 8.372, 6.164], [2.194, 8.141, 14.566], [1.845, 1.586, 6.495], [9.428, 0.457, 17.723], [5.596, 4.886, 7.539], [5.13, 3.148, 11.925], [5.903, 9.976, 9.511], [3.397, 1.702, 6.086], [1.151, 2.311, 12.851], [3.217, 5.222, 8.279], [0.969, 8.95, 8.153], [6.674, 5.241, 5.278], [6.47, 7.771, 23.295], [6.27, 2.442, 12.771], [10.426, 6.033, 23.669], [7.105, 1.501, 16.051], [7.485, 0.103, 17.477], [9.437, 2.469, 19.95], [2.368, 9.529, 23.716], [5.173, 9.52, 23.665], [2.687, 4.274, 21.892], [10.468, 4.284, 21.705], [8.817, 4.161, 13.81], [1.344, 1.174, 18.454], [2.369, 6.023, 23.71], [7.943, 0.774, 21.904], [6.469, 0.772, 23.292], [7.615, 9.525, 23.722], [9.417, 4.317, 19.059], [10.474, 0.776, 21.708], [6.742, 7.068, 18.188], [10.419, 2.536, 23.659], [2.693, 0.774, 21.901], [0.454, 6.178, 14.84], [5.224, 7.766, 21.707], [7.946, 7.779, 21.911], [6.446, 3.13, 17.165], [3.873, 7.964, 18.052], [4.01, 9.504, 20.098], [5.216, 4.27, 21.699], [2.363, 2.528, 23.711], [6.283, 4.02, 15.282], [5.103, 0.736, 19.626], [9.074, 9.53, 20.042], [0.546, 0.937, 16.379], [10.476, 7.79, 21.716], [2.72, 5.976, 16.522], [7.94, 4.28, 21.899], [3.807, 6.023, 22.182], [7.61, 2.525, 23.71], [9.058, 6.029, 22.195], [1.219, 4.277, 23.289], [2.862, 2.582, 18.189], [5.222, 0.767, 21.704], [1.798, 2.545, 16.337], [5.172, 6.016, 23.661], [2.598, 9.531, 18.418], [3.844, 0.606, 17.982], [10.171, 7.874, 19.527], [5.352, 7.859, 19.422], [5.168, 2.524, 23.658], [6.536, 1.678, 18.575], [1.307, 7.154, 18.532], [1.225, 7.779, 23.299], [1.22, 0.778, 23.293], [6.352, 9.666, 18.967], [3.809, 9.524, 22.187], [7.615, 6.022, 23.72], [9.053, 2.529, 22.185], [9.32, 6.091, 20.026], [10.425, 9.537, 23.68], [3.803, 2.524, 22.181], [2.054, 4.202, 18.933], [7.681, 4.193, 18.178], [1.09, 9.454, 19.748], [7.168, 5.452, 14.291], [5.267, 6.41, 14.558], [6.465, 4.273, 23.287], [10.301, 0.636, 19.634], [9.062, 9.529, 22.199], [2.694, 7.776, 21.904], [2.844, 5.941, 18.534], [3.887, 2.326, 19.978], [10.325, 4.58, 17.395], [2.469, 4.36, 14.133], [7.378, 8.951, 16.422], [2.815, 9.389, 11.124], [2.978, 10.031, 13.011], [8.062, 2.074, 13.981], [9.744, 2.132, 15.461], [7.913, 6.466, 15.748], [9.551, 4.862, 11.764], [4.407, 8.177, 13.617], [1.359, 9.395, 16.869], [4.173, 6.214, 19.982], [9.347, 7.672, 17.631], [2.991, 7.571, 12.045], [0.606, 8.984, 12.593], [1.496, 6.484, 13.13], [1.084, 7.34, 16.321], [0.293, 4.041, 15.474], [10.192, 6.725, 12.121], [4.111, 4.837, 15.417], [4.464, 3.658, 17.279]]}, "structure_after_r2SCAN": {"cell_angstrom": [10.5, 10.5, 29.0], "elements": "O Si O O O O O O Si Si O O O Si O O O Si O O Si O O O Si Si O Si Si Si Si O O O O O O Si Si O Si O Si O O O O O Si Si O O O Si O O O Si O O Si O Si O O Si Si O O O O O Hf O O O Hf O O O O O O O O O Hf O Hf O O O O O O O Hf O O O O O Hf O Hf O O O Hf O Hf Hf Hf O O O Hf O Hf Hf O O O Hf Hf O Hf O Hf O O Hf O O O Hf O Hf Hf Hf O Hf O O O O Sc O Lu O O Sc Lu O O O O O Sc Sc Lu O Lu O", "tags": "11000011000111110101000110110001100010001001010111000100100101010110100021211122221122221212212211122111121222221212111121122122212211111212211111111111111111111111", "positions_angstrom": [[1.416, 4.644, 11.768], [0.651, 1.302, 9.315], [7.84, 9.416, 5.746], [8.157, 5.403, 7.535], [1.144, 0.239, 5.993], [3.814, 4.537, 5.733], [7.012, 9.041, 10.38], [6.639, 0.927, 9.809], [5.002, 1.686, 6.268], [2.759, 5.348, 6.696], [5.724, 2.92, 5.522], [5.186, 3.034, 10.217], [4.464, 9.783, 10.023], [6.943, 8.721, 11.961], [7.594, 5.458, 11.97], [5.97, 7.345, 11.95], [7.448, 3.324, 9.044], [9.927, 8.159, 11.805], [1.737, 1.59, 8.115], [6.094, 9.531, 13.024], [8.158, 5.497, 5.908], [0.932, 2.723, 5.795], [3.029, 6.828, 6.114], [9.299, 5.005, 9.84], [8.199, 7.456, 16.852], [9.995, 9.21, 8.798], [9.959, 8.561, 10.249], [2.272, 3.519, 12.576], [6.322, 9.556, 6.312], [4.019, 7.942, 6.73], [8.679, 4.283, 8.586], [5.597, 5.774, 9.931], [8.478, 8.443, 12.448], [1.177, 5.092, 6.595], [6.14, 9.698, 7.93], [0.122, 8.522, 5.75], [0.954, -0.002, 14.403], [4.744, 5.787, 8.592], [5.435, 4.437, 5.977], [9.903, 0.354, 8.848], [6.103, 5.803, 11.451], [5.652, 0.36, 5.652], [0.051, 3.935, 6.373], [3.615, 2.734, 12.164], [9.838, 3.474, 7.767], [5.138, 4.747, 12.236], [8.956, 8.503, 7.786], [1.274, 0.477, 10.688], [0.293, 1.498, 11.732], [6.192, 2.328, 9.173], [4.578, 7.365, 8.167], [5.369, 8.294, 5.898], [9.338, 4.465, 5.419], [1.792, 9.412, 13.653], [8.583, 6.984, 5.508], [2.973, 9.179, 6.64], [9.415, 1.097, 12.375], [1.333, 9.26, 6.597], [5.412, 1.902, 7.814], [0.08, 2.456, 10.344], [9.041, 8.372, 6.164], [2.354, 8.061, 14.4], [1.845, 1.586, 6.495], [9.702, 0.404, 17.504], [5.596, 4.886, 7.539], [5.172, 3.112, 11.847], [5.987, 9.97, 9.519], [3.397, 1.702, 6.086], [1.192, 2.318, 12.8], [3.217, 5.222, 8.279], [0.969, 8.95, 8.153], [6.674, 5.241, 5.278], [6.782, 7.696, 23.033], [6.365, 2.442, 12.637], [10.739, 5.958, 23.406], [7.272, 1.422, 15.861], [7.763, 0.055, 17.274], [9.714, 2.383, 19.704], [2.681, 9.454, 23.454], [5.486, 9.445, 23.403], [2.999, 4.198, 21.63], [10.78, 4.21, 21.443], [9.056, 4.119, 13.63], [1.629, 1.122, 18.204], [2.681, 5.948, 23.448], [8.255, 0.7, 21.642], [6.781, 0.697, 23.03], [7.927, 9.45, 23.46], [9.643, 4.245, 18.87], [10.786, 0.701, 21.446], [7.15, 7.053, 18.033], [10.731, 2.461, 23.397], [3.005, 0.699, 21.638], [0.621, 6.13, 14.689], [5.536, 7.691, 21.445], [8.258, 7.704, 21.649], [6.667, 3.074, 16.989], [4.232, 7.903, 17.774], [4.313, 9.43, 19.834], [5.528, 4.196, 21.437], [2.675, 2.453, 23.448], [6.599, 3.936, 15.087], [5.386, 0.674, 19.378], [9.399, 9.44, 19.777], [0.775, 0.897, 16.168], [10.788, 7.715, 21.454], [3.009, 5.924, 16.225], [8.252, 4.205, 21.637], [4.119, 5.948, 21.92], [7.922, 2.45, 23.448], [9.37, 5.954, 21.933], [1.531, 4.202, 23.026], [3.127, 2.518, 17.944], [5.534, 0.692, 21.442], [2.042, 2.49, 16.075], [5.484, 5.941, 23.398], [2.927, 9.451, 18.152], [4.148, 0.547, 17.709], [10.538, 7.8, 19.32], [5.668, 7.795, 19.192], [5.48, 2.449, 23.396], [6.838, 1.638, 18.39], [1.678, 7.088, 18.313], [1.537, 7.704, 23.036], [1.532, 0.702, 23.031], [6.64, 9.618, 18.721], [4.121, 9.449, 21.925], [7.927, 5.947, 23.458], [9.365, 2.454, 21.923], [9.626, 6.037, 19.779], [10.737, 9.462, 23.417], [4.116, 2.45, 21.919], [2.377, 4.153, 18.674], [7.917, 4.149, 17.95], [1.421, 9.399, 19.493], [7.44, 5.433, 14.174], [5.539, 6.356, 14.4], [6.777, 4.198, 23.025], [10.61, 0.561, 19.392], [9.374, 9.454, 21.937], [3.006, 7.701, 21.642], [3.201, 5.857, 18.232], [4.16, 2.25, 19.712], [10.587, 4.503, 17.235], [2.577, 4.399, 13.921], [7.782, 8.901, 16.222], [2.879, 9.258, 11.01], [3.106, 9.95, 12.858], [8.166, 2.073, 13.905], [9.928, 2.098, 15.309], [8.239, 6.395, 15.614], [9.69, 4.757, 11.676], [4.55, 8.127, 13.526], [1.651, 9.344, 16.63], [4.506, 6.14, 19.7], [9.765, 7.603, 17.375], [3.15, 7.48, 11.907], [0.76, 8.862, 12.45], [1.661, 6.382, 13.001], [1.271, 7.286, 16.173], [0.501, 3.983, 15.298], [10.304, 6.618, 12.036], [4.347, 4.736, 15.13], [4.699, 3.633, 17.022]]}, "run_times": ["melt and quench of 2 cells with the learned potential PET-MAD, 64 runs (164 atoms): 2,068 to 5,318 s each on 4 vCPUs (AMD EPYC, Intel Xeon).", "r²SCAN relaxation, 128 runs (164 atoms): 130 to 958 s each on 16 vCPUs (AMD EPYC, Intel Xeon).", "HSE06 single point, 4 runs (164 atoms): 495 to 709 s each on 16 vCPUs (AMD EPYC)."]}